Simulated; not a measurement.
{"formula": "CsTl2NpBr8", "space_group": "P2/m", "property": "orbital make-up of the electronic states", "method": {"name": "r²SCAN+U (U = 1 eV on Np), with Löwdin's projections of the states", "program": "dft", "known_error": "We haven't tested it with a U on an f shell, and without a U another choice of orbitals often changes a share by 10 to 60% of itself, and typically moves a centre by 0.1 eV, or by 0.3 for an early metal's d and 0.7 for a metal's p."}, "notes": ["The DFT code projects the states on free atoms' orbitals, made orthogonal by Löwdin's method, and our own script averages over energy, so counts and shares are approximate.", "A shell's centre is the mean energy of the middle 80% of its filled states, over all its element's atoms, and its marks are the means around their 10% and 90% points. Its count includes its share of the bonds, so a formally empty shell has one too.", "Energies are from the Fermi level, and states are counted down to −12 eV, or −17 for Cs 5p, Tl 6s, Tl 6p, Np 6d and Br 4p. A shell may have gaps between its marks, so its centre is a mean and needn't be a level. Weight in a distant band can pull a mark far out, and the centre too.", "The U lowers the filled states of the shell that it acts on and raises the empty ones, so these figures depend on its size.", "In reality the 5f states of Np are much changed by spin–orbit coupling and by correlation, which are left out, so their figures are only a rough guide.", "Densities of states are of both spins, and are converged to about 5%, except beside narrow peaks and in dips. Those at the Fermi level are averaged over about 0.1 eV, so beside a steep edge they take in its tail.", "The empty d shell of Cs isn't projected on, though those of Ca, Sr and Ba are. So the other atoms' figures take in part of that weight, and can read up to about a fifth higher than they would beside one of those three.", "The rest of the states lies in shells that aren't named, such as most elements' outer s, or in no orbital, as between the atoms. Most metals' empty p shells aren't projected on, so their neighbours' counts and shares take in part of that weight.", "The d shell of Np is wide enough to take in part of the neighbours' states, so its weight in the filled states and at the Fermi level can be too high.", "These states are calculated without spin–orbit coupling, which would split Br 4p, Cs 5p and Tl 6p.", "The remaining notes are on the crystal's structure and ground state.", "The ground state's moments on neptunium are the spins alone, without the orbital moments that spin–orbit coupling brings. The real moments on neptunium, and their order, may be quite different, or they may vanish.", "r²SCAN+U can choose the wrong magnetic order, or give one to a crystal that really has none."], "caution": "The crystal's structure or ground state is in some doubt; see the notes after the results.", "structure": {"cell": {"a": 7.021, "b": 9.893, "c": 7.151, "beta": 91.96}, "sites": [["Cs", "1a", 0, 0, 0], ["Tl", "2l", 0.5, 0.242, 0.5], ["Np", "1b", 0, 0.5, 0], ["Br", "2m", 0.4379, 0, 0.2544], ["Br", "2n", 0.3316, 0.5, 0.2266], ["Br", "4o", 0.1419, 0.3025, 0.7678]], "relaxed_in": "r²SCAN+U (U = 1 eV on Np)", "starting_structure": "a calculated one from the Alexandria database"}, "values": {"filled_shells": {"Cs 5p": {"electrons_per_atom": 6.0, "centre_eV": -6.93, "lower_mark_eV": -7.0, "upper_mark_eV": -6.9}, "Tl 6s": {"electrons_per_atom": 1.8, "centre_eV": -3.8, "lower_mark_eV": -4.9, "upper_mark_eV": -0.3}, "Tl 6p": {"electrons_per_atom": 0.9, "centre_eV": null, "lower_mark_eV": null, "upper_mark_eV": -1.2}, "Np 6d": {"electrons_per_atom": 2.2, "centre_eV": null, "lower_mark_eV": null, "upper_mark_eV": -1.8}, "Np 5f": {"electrons_per_atom": 3.8, "centre_eV": -1.55, "lower_mark_eV": -2.1, "upper_mark_eV": -0.7}, "Br 4p": {"electrons_per_atom": 5.3, "centre_eV": -1.64, "lower_mark_eV": -2.9, "upper_mark_eV": -0.7}}, "states_at_the_fermi_level_per_eV_per_atom": 0.17, "mean_states_per_eV_per_atom_in_ranges_from_the_fermi_level": {"−1.5 to 0 eV": 1.27, "−0.3 to 0 eV": 0.59, "0 to 0.3 eV": 0.27, "0 to 1.5 eV": 0.12}, "shares_at_the_fermi_level_percent": {"Br 4p": 66, "Tl 6s": 26, "Np 5f": 3, "Tl 6p": 2, "Np 6d": 1, "the rest": 2}, "states_at_the_fermi_level_per_eV_per_atom_of_its_element": {"Tl 6s": 0.27, "Tl 6p": 0.024, "Np 6d": 0.025, "Np 5f": 0.06, "Br 4p": 0.17}}, "ground_state": {"method": "r²SCAN+U", "program": "dft", "energy_above_hull_meV_per_atom": 126, "magnetic_order": "ferromagnetic", "kind_of_order_is_decided_in_this_method": false}, "notes_on_the_results": {"notes": ["Part of Tl 6p lies far down, among the s bands, which pull its lower mark down to −13.9 eV, and can pull its centre too, which comes out at −4.29 eV, so neither is given as a value.", "Part of Np 6d lies far down, among the s bands, which pull its lower mark down to −14.1 eV, and can pull its centre too, which comes out at −4.02 eV, so neither is given as a value.", "Within 1.5 eV of the Fermi level the density of states, per eV and atom and averaged over about 0.1 eV, is highest (2.35) at −1.30 eV. It stays above half of that from −2.48 to −0.68 eV, which reaches beyond those 1.5 eV. Unaveraged, it is under 0.002, as in a gap or a very light band, from about +0.33 to +1.33 eV.", "The remaining notes are on the crystal's structure and ground state.", "The magnetic order is undecided, since the lowest states are too close to rank with confidence.", "The magnetic order is in doubt, since the runs that ranked the orders may have filled the orbitals differently.", "The electrons with a U may settle in several states, and this is the lowest that a search found in this cell.", "The crystal comes out as a metal with its U, which suits insulators: a U favours moments, and an order of charges or orbitals that would open a gap can be missed.", "Spin–orbit coupling takes the ground state's density of states at the Fermi level from 0.17 to 0.23 per eV per atom."]}, "run_times": {"this_property": ["r²SCAN+U single point with density of states (12 atoms, 100 k-points, 630-point k-mesh for the density of states, spin-polarised): 2.9 min on 16 vCPUs (Intel Xeon)."]}}